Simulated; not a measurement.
{"what": "the Si 2p and O 1s XPS lines at a defect", "defect": "a vacancy of O", "place": "3.9 Å from the electrode's outer plane at interface 1, in the amorphous SiO₂", "stack": "amorphous SiO₂ between TiN(001) electrodes with 1.7 more O per nm²", "series": ["XPS lines: A vacancy of O, in a stack of amorphous SiO₂ between TiN(001) electrodes with 1.7 more O per nm², by its depth"], "model": "The clean cell has 266 atoms and an area of 116 Å², with sides of 10.8 and 10.8 Å. It repeats the electrode and the oxide with no vacuum, so it's a shorted capacitor with two interfaces, whose outer planes of metal are 20.8 Å apart. The electrode is 5 atomic planes of rock-salt TiN(001). It has r²SCAN's lattice. The oxide has 2 O atoms beyond its formula for each interface. The learned potential PET-MAD melted the oxide and cooled it over 19 ps to its bulk's density, with springs that kept the electrode whole, the silica fully bonded and the layers from mixing. r²SCAN took the lowest of 2 such stacks, tried 14 local disturbances on it (none of the last round lowered it by over 0.06 eV), and relaxed its atoms and period. It is one model, and a real interface has many structures. A barrier comes from a straight line through the oxide's inner potentials, extended towards the metal, though in a glass they can bend. ", "method": "XPS binding energies by ΔSCF in VASP 6.6.1, with plane waves to 420 eV and PAW potentials, in the meta-GGA r²SCAN, the meta-GGA LAK and the GGA PBEsol, each self-consistent. A binding energy is the total energy with one core electron taken from one atom, less the ground state's, with the atoms held. The valence electrons relax about the hole. The hole is spherical and has no spin, and the other core electrons are frozen, so there are no multiplets, spin–orbit splittings, satellites or widths. The structures were relaxed beforehand in our DFT code's r²SCAN. The runs have the one k-point (¼, ¼, 0), 0.2 eV of Gaussian smearing and no spin. The electron goes to the Fermi level, so the cell stays neutral. The hole's periodic images are removed by this study's own model of a Gaussian charge between grounded plates, with the oxide's calculated optical permittivity. The metal's electrons screen the hole, partly on its own atom, whose gain is counted in the bands within about 1 eV of the Fermi level. Holes are made only in the metal and within about 5.5 Å of it, since in so small a cell a further one and its images can pull the oxide's conduction band down to the Fermi level. The defect has the lowest form that a search found near its site, from starts that were built by rule or proposed by learned potentials. It's named as it was built, and its bonds show what it became. Only a few of the added and near atoms have a hole. Most near ones were picked for a bond to an added atom or for the largest change of their potential in our DFT code, so they aren't typical. The Fermi level sets its charge. Its own images are removed by that model too, with the static permittivity and a charge that is fitted to the far atoms' levels. The PAW files are N, O, Si_GW and Ti_sv. Where mixing didn't settle, a run went on by direct minimisation, and any error from FEXCP is that first try's.", "known_errors": "Against measurements, this study's HSE06 values (r²SCAN's at metals) were off on average by 0.32 eV (28.4%) in 55 shifts of atoms at interfaces or defects (with the right sign in 50 of the 51 of 0.3 eV or more), 0.33 eV (12.1%) in 16 shifts between layers (with the right sign in 16 of the 16 of 0.3 eV or more) and 0.42 eV (42% of a typical shift of 1 eV) in 38 lines counted from another element's or from a metal's Fermi level. Our marks are 25% with nine right signs in ten for each of the first two groups, and 0.5 eV for the third. By those, the first misses. Without GeO₂'s values, whose miss led us to change Ge's PAW file, the first group was 0.29 eV (26.6%) off, and the first misses. 49 more measured values have no calculated one. A measured peak's assignment to a bonding is itself often inferred, and some were measured on another shell, as Ga's and Ge's 3d. Of the shifts in the first two groups, Si's 36 were 0.20 eV (10.8%) off; O's 12 were 0.50 eV (32.1%) off. As a test of the frozen core, HSE06's shifts between gas molecules were set against all-electron ΔSCF in PySCF: Si 2p was, on average over 5 shifts, 0.26 eV (12%) too large; O 1s was, on average over 15 shifts, 0.02 eV (1%) off. The oxide's binding energies include this model's interface dipole, and are probably too high: against 18 measurements, such stacks' barriers for electrons in our DFT code's HSE06 were 0.8 eV off on average (25%) with oxidised interfaces and 1.3 eV (42%) with stoichiometric ones, mostly too low. In r²SCAN, in two stacks on Ru, a 4 × 4 mesh of k-points lowered the metal's line by 0.12 to 0.13 eV, which can be most of a metal atom's shift, and six of the oxide's by up to 0.06 eV (6% of a shift of 1 eV). In four stacks, twice the area moved eight of the oxide's lines by −0.07 to +0.12 eV. It raised most those whose hole draws part of an electron into the oxide, as happens where the barrier is low. ", "conventions": "A shift is positive where the binding energy is higher, and counts from a layer's mean line in the clean stack: Si 2p and O 1s from that of the amorphous SiO₂. A mean line is that of the layer's regular inner atoms, with their mean initial state and the mean screening of up to three of them. In the oxide they are those 3 to 5.5 Å from the metal, which screens them more than it would a thick film, and so unevenly that this zero is uncertain by a few tenths of an eV. A shift's initial-state part is that of the core's Kohn–Sham level in the ground state, and its final-state part is the rest, which comes from how the hole is screened. Each binding energy is calculated as a difference from the same line in a gas, and put on an absolute scale by the measured Si 2p at 107.3 eV in SiH₄ (as given in Ozaki, arXiv:1607.05544, 2016) and O 1s at 539.9 eV in H₂O (as given in Huang, J. Chem. Theory Comput., 20, 7990, 2024). A shift uses no measured value. Bader charges are our DFT code's, in r²SCAN, without the hole. Atoms keep their numbers in the clean stack. A depth counts from the plane that divides two layers, which an interface's own atoms can lie on either side of. Added atoms follow the last. A change is an atom's binding energy with the defect, less its own in the clean stack. Places in Å count from the defect's centre, with z across the layers.", "mean_lines_of_the_clean_stack": [{"line": "Si 2p", "layer": "amorphous SiO₂", "inner_atoms": 13, "of_which_a_hole_counts_in_the_mean": 3, "shift_eV": "the zero", "Si 2p binding energy from the Fermi level, eV": {"r²SCAN": 103.73, "LAK": 103.95, "PBEsol": 103.39}, "standard_deviation_of_their_initial_state_shifts_in_PBEsol_eV": 0.28, "part of the line that is screening by the other layers, in the continuum model, eV": -0.71}, {"line": "O 1s", "layer": "amorphous SiO₂", "inner_atoms": 26, "of_which_a_hole_counts_in_the_mean": 3, "shift_eV": "the zero", "O 1s binding energy from the Fermi level, eV": {"r²SCAN": 532.74, "LAK": 532.86, "PBEsol": 532.63}, "standard_deviation_of_their_initial_state_shifts_in_PBEsol_eV": 0.2, "part of the line that is screening by the other layers, in the continuum model, eV": -0.71}], "the_same_atoms_in_the_clean_stack": [{"atom": "Si216", "place": "2.9 Å into the amorphous SiO₂ from the electrode's outer plane at interface 1", "bonds_angstrom": {"O151": 1.597, "O138": 1.618, "O165": 1.627, "O171": 1.688}, "bader_charge": 3.33, "Si 2p shift, eV": {"r²SCAN": -0.47, "LAK": -0.47, "PBEsol": -0.44}, "parts_of_PBEsol's_shift_eV": {"initial_state": -0.17, "final_state": -0.27}, "Si 2p binding energy from the Fermi level, eV": {"r²SCAN": 103.26, "LAK": 103.48, "PBEsol": 102.95}, "its_gain_of_electrons_with_the_hole_in_r²SCAN": 0.01}, {"atom": "Si239", "place": "3.6 Å into the amorphous SiO₂ from the electrode's outer plane at interface 1", "bonds_angstrom": {"O208": 1.61, "O224": 1.621, "O138": 1.637, "O142": 1.654}, "bader_charge": 3.33, "Si 2p shift, eV": {"r²SCAN": -0.49, "LAK": -0.51, "PBEsol": -0.45}, "parts_of_PBEsol's_shift_eV": {"initial_state": -0.24, "final_state": -0.21}, "Si 2p binding energy from the Fermi level, eV": {"r²SCAN": 103.24, "LAK": 103.44, "PBEsol": 102.94}, "its_gain_of_electrons_with_the_hole_in_r²SCAN": 0.0}, {"atom": "O165", "place": "3.6 Å into the amorphous SiO₂ from the electrode's outer plane at interface 1", "bonds_angstrom": {"Si251": 1.603, "Si216": 1.627}, "bond_angles_degrees": [135], "bader_charge": -1.67, "O 1s shift, eV": {"r²SCAN": 0.23, "LAK": 0.24, "PBEsol": 0.23}, "parts_of_PBEsol's_shift_eV": {"initial_state": 0.23, "final_state": 0.0}, "O 1s binding energy from the Fermi level, eV": {"r²SCAN": 532.97, "LAK": 533.1, "PBEsol": 532.86}, "its_gain_of_electrons_with_the_hole_in_r²SCAN": 0.0}], "with_the_defect": [{"place": "3.9 Å into the amorphous SiO₂ from the electrode's outer plane at interface 1", "new_bonds_angstrom": {"Si216–Si239": 2.46}, "atoms_with_a_hole": [{"atom": "Si216", "which": "1.5 Å from the defect's centre", "place": "3.0 Å into the amorphous SiO₂ from the electrode's outer plane at interface 1", "bonds_angstrom": {"O151": 1.613, "O165": 1.656, "O171": 1.708, "Si239": 2.456}, "bader_charge": 2.43, "Si 2p shift, eV": {"r²SCAN": -1.22, "LAK": -1.25, "PBEsol": -1.1}, "parts_of_PBEsol's_shift_eV": {"initial_state": -0.29, "final_state": -0.81}, "Si 2p binding energy from the Fermi level, eV": {"r²SCAN": 102.51, "LAK": 102.7, "PBEsol": 102.29}, "its_gain_of_electrons_with_the_hole_in_r²SCAN": 0.04, "change_eV": {"r²SCAN": -0.75, "LAK": -0.78, "PBEsol": -0.66}, "parts_of_PBEsol's_change_eV": {"initial_state": -0.12, "final_state": -0.54}}, {"atom": "Si239", "which": "1.4 Å from the defect's centre", "place": "3.5 Å into the amorphous SiO₂ from the electrode's outer plane at interface 1", "bonds_angstrom": {"O208": 1.619, "O224": 1.631, "O142": 1.677, "Si216": 2.456}, "bader_charge": 2.57, "Si 2p shift, eV": {"r²SCAN": -1.22, "LAK": -1.27, "PBEsol": -1.1}, "parts_of_PBEsol's_shift_eV": {"initial_state": -0.35, "final_state": -0.75}, "Si 2p binding energy from the Fermi level, eV": {"r²SCAN": 102.5, "LAK": 102.68, "PBEsol": 102.29}, "its_gain_of_electrons_with_the_hole_in_r²SCAN": 0.03, "change_eV": {"r²SCAN": -0.74, "LAK": -0.76, "PBEsol": -0.65}, "parts_of_PBEsol's_change_eV": {"initial_state": -0.11, "final_state": -0.54}}, {"atom": "O165", "which": "2.6 Å from the defect's centre", "place": "3.7 Å into the amorphous SiO₂ from the electrode's outer plane at interface 1", "bonds_angstrom": {"Si251": 1.61, "Si216": 1.656}, "bond_angles_degrees": [134], "bader_charge": -1.66, "O 1s shift, eV": {"r²SCAN": -0.11, "LAK": -0.13, "PBEsol": -0.11}, "parts_of_PBEsol's_shift_eV": {"initial_state": 0.13, "final_state": -0.24}, "O 1s binding energy from the Fermi level, eV": {"r²SCAN": 532.63, "LAK": 532.73, "PBEsol": 532.52}, "its_gain_of_electrons_with_the_hole_in_r²SCAN": 0.0, "change_eV": {"r²SCAN": -0.34, "LAK": -0.37, "PBEsol": -0.33}, "parts_of_PBEsol's_change_eV": {"initial_state": -0.09, "final_state": -0.24}}], "near_atoms_angstrom": {"Si239": [-1.21, -0.5, -0.35], "Si216": [0.78, 0.84, -0.91], "O224": [-1.83, -0.19, 1.12], "O171": [2.01, -0.19, -1.5], "O142": [-1.35, -2.17, -0.41], "O165": [1.69, 1.98, -0.14], "O208": [-1.98, -0.12, -1.72], "O151": [0.01, 1.8, -1.95], "O249": [1.88, -1.97, 0.46], "Si185": [2.05, -1.84, -1.17], "O241": [0.63, -2.24, -1.94], "O258": [-1.56, 2.39, 1.47], "Si156": [-2.57, 1.12, 1.7], "Si259": [-0.91, -2.81, -1.82], "Si253": [1.45, -3.32, 1.28], "O182": [0.3, -3.11, 2.39], "N106": [0.15, 0.01, -3.97]}, "PBEsol's initial-state changes of the near atoms' lines, with no hole, eV": {"Si239 2p": -0.11, "Si216 2p": -0.12, "O224 1s": 0.07, "O171 1s": -0.06, "O142 1s": -0.08, "O165 1s": -0.09, "O208 1s": 0.02, "O151 1s": 0.04, "O249 1s": 0.12, "Si185 2p": -0.06, "O241 1s": -0.05, "O258 1s": 0.0, "Si156 2p": 0.01, "Si259 2p": -0.05, "Si253 2p": 0.04, "O182 1s": 0.06, "N106 1s": 0.01}}], "agreement_of_the_functionals_on_the_changes": {"margin": 0.1, "all methods": {"on_each_atom's_sign": {"agree": 3, "disagree": 0}, "on_each_pair's_order": {"agree": 2, "disagree": 0, "too_close_to_tell": 1}}, "LAK against r²SCAN": {"on_each_atom's_sign": {"agree": 3, "disagree": 0}, "on_each_pair's_order": {"agree": 2, "disagree": 0, "too_close_to_tell": 1}, "mean_difference": -0.0267, "mean_absolute_difference_as_percent_of_the_mean_size": 4.4, "mean_absolute_difference_in_changes_between_atoms_as_percent_of_their_mean_size": 2.4}, "PBEsol against r²SCAN": {"on_each_atom's_sign": {"agree": 3, "disagree": 0}, "on_each_pair's_order": {"agree": 2, "disagree": 0, "too_close_to_tell": 1}, "mean_difference": 0.0633, "mean_absolute_difference_as_percent_of_the_mean_size": 10.4, "mean_absolute_difference_in_changes_between_atoms_as_percent_of_their_mean_size": 19.5}}, "median minutes for one hole on 32 CPUs, with each functional starting from the last one's orbitals": {"PBEsol": 11.3, "r²SCAN": 5.6, "LAK": 5.4}, "run_times": ["single points of the ground state in VASP, in PBEsol, then r²SCAN, then LAK, 2 runs (265 to 266 atoms): 1,745 to 2,598 s each on 32 vCPUs (AMD EPYC).", "single points with a core hole in VASP, in PBEsol, then r²SCAN, then LAK, 10 runs (265 to 266 atoms): 1,004 to 2,036 s each on 32 vCPUs (AMD EPYC, Intel Xeon)."]}